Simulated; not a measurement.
{"formula": "TaV4Sb4", "space_group": "I4/m", "property": "altermagnetism and spin splitting", "method": {"name": "r²SCAN", "program": "dft", "known_error": "Its classing of a given order agreed with a second analysis for all 137 antiferromagnets in our tests, so it is as sure as the calculated order and structure."}, "notes": ["The values leave out spin–orbit coupling.", "The remaining notes are on the crystal's structure and ground state.", "r²SCAN can give a metal moments that are too large, or that the real one lacks, and can choose the wrong order."], "caution": "The crystal's structure or ground state is in some doubt; see the notes after the results.", "values": {"is_altermagnet": false, "largest_spin_moment_within_a_sphere_μB": 1.49, "best_other_order_less_best_altermagnet_meV_per_magnetic_atom": -72}, "structure": {"cell": {"a": 10.153, "c": 3.483}, "sites": [["Ta", "2a", 0, 0, 0], ["V", "8h", 0.3134, 0.3863, 0], ["Sb", "8h", 0.066, 0.2854, 0]], "relaxed_in": "r²SCAN", "starting_structure": "a calculated one, made by putting other elements into a structure from the Materials Project or the Crystallography Open Database and relaxing it with the learned potential PET-OMat"}, "ground_state": {"method": "r²SCAN", "program": "dft", "energy_above_hull_meV_per_atom": 37, "magnetic_order": "antiferromagnetic"}, "notes_on_the_results": {"notes": ["In the calculated order, spins are opposed in half of the V–V pairs at 3.14 Å and in none at 3.48 Å. The real crystal's pattern can be another.", "It isn't an altermagnet, since an inversion takes one spin's atoms to the other's, which makes the two spins' bands the same at every k-point. Of the orders that were searched, the best altermagnet lies 72 meV per V higher. That compares the best order of each sort on the structure and k-points of the search's rougher runs, and so leaves out what each gains by relaxing.", "The remaining notes are on the crystal's structure and ground state.", "In its magnetic order, a distortion strains the crystal by up to 1.3% and shifts atoms by up to 0.07 Å, which is averaged out in the structure that is given."]}}